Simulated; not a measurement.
{"formula": "Ag4BrClF2", "space_group": "Pmmn", "property": "spin–orbit splittings at the band edges", "method": {"name": "r²SCAN with spin–orbit coupling", "program": "dft", "known_error": "In our tests on 11 semiconductors with no atom heavier than tellurium, r²SCAN's split-off energies were typically 5% under the measured ones (in Carrier and Wei, arXiv:cond-mat/0403409), while its gaps are usually too narrow, and its spin splittings have had only one test against measurement (Sakano et al., arXiv:1205.3005)."}, "notes": ["The bands, and so the gap, were made self-consistent with spin–orbit coupling, with no atom moved.", "The crystal has an inversion, which with time reversal keeps every level twofold, so no band's spins are split.", "Coordinates of k are in the reciprocal axes of the conventional cell.", "The remaining notes are on the crystal's structure and ground state.", "r²SCAN puts Cu's and Ag's filled d levels too high, so such a compound's gap is typically 1 to 2 eV too narrow, and can close."], "values": {"r²SCAN_gap_without_the_coupling_eV": 0.84, "r²SCAN_gap_with_the_coupling_eV": 0.81, "valence_top_at": "near k = (0.48, 0.38, 0.5)", "conduction_bottom_at": "Γ", "valence_spin_splitting_meV": 0, "valence_spin_splitting_coefficient_α_eV_Å": 0, "conduction_spin_splitting_meV": 0, "conduction_spin_splitting_coefficient_α_eV_Å": 0}, "structure": {"origin_choice": 2, "cell": {"a": 5.38, "b": 8.185, "c": 7.498}, "sites": [["Ag", "2a", 0.25, 0.25, 0.1269], ["Ag", "2b", 0.25, 0.75, 0.2617], ["Ag", "4e", 0.25, 0.5711, 0.6099], ["Br", "2a", 0.25, 0.25, 0.7593], ["Cl", "2b", 0.25, 0.75, 0.8814], ["F", "4e", 0.25, 0.0351, 0.3368]], "relaxed_in": "r²SCAN", "starting_structure": "a calculated one from the Alexandria database"}, "ground_state": {"method": "r²SCAN", "program": "dft", "energy_above_hull_meV_per_atom": 40, "magnetic_order": "none"}, "notes_on_the_results": {"notes": ["Without the coupling, neither edge is a threefold level that lies clear of the other bands, so no split-off energy is given."]}, "run_times": {"this_property": ["r²SCAN+SOC single point with band energies (16 atoms, 48 k-points, with a search for the band edges over many further k-points): 19 s on 16 vCPUs (Intel Xeon)."]}}